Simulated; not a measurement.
{"formula": "Ba2MnO3", "space_group": "C2/c", "property": "vacancy", "of": {"defect": "O vacancy", "site": ["O", "4e", 0, 0.3929, 0.25], "charge": 0}, "method": {"name": "r²SCAN+U (U = 1.7 eV on Mn) supercell, relaxed in a fixed cell", "program": "dft", "known_error": ""}, "notes": ["It is in an antiferromagnetic supercell of 72 atoms that repeats every 10.5 Å.", "With a U, the energy of elemental O has a shift that is fitted to measured formation enthalpies.", "In the compound the chemical potential of O is at most its element's, and wherever it is lower, the vacancy costs less by as much.", "Only the neutral defect was calculated, though in a crystal with a gap a charged one may cost less.", "An element's sites are numbered in the order in which the structure lists them.", "The remaining notes are on the crystal's structure and ground state.", "A measured crystal that otherwise matches it is reported with a distortion to a lower symmetry, which the calculated one lacks.", "In our tests on oxides of divalent Mn or Ni, the gap in r²SCAN with a U was mostly too narrow, by up to 1.8 eV.", "r²SCAN+U can choose the wrong magnetic order, or give one to a crystal that really has none."], "caution": "Some of these results are doubtful; see the notes after them.", "values": {"formation_energy_with_its_atom_put_in_its_element_eV": 5.21, "element_as": "O₂'s fitted energy", "change_of_net_moment_muB": 0.0}, "structure": {"cell": {"a": 5.825, "b": 11.6, "c": 12.696, "beta": 93.76}, "sites": [["Ba", "8f", 0.2292, 0.2056, 0.3498], ["Ba", "8f", 0.2353, 0.1052, 0.9262], ["Mn", "8f", 0.2156, 0.4967, 0.8323], ["O", "4e", 0, 0.005, 0.25], ["O", "4e", 0, 0.3929, 0.25], ["O", "8f", 0.1842, 0.3268, 0.8683], ["O", "8f", 0.2276, 0.0979, 0.5357]], "relaxed_in": "r²SCAN+U (U = 1.7 eV on Mn)", "starting_structure": "a measured one from the Crystallography Open Database"}, "ground_state": {"method": "r²SCAN+U", "program": "dft", "energy_above_hull_meV_per_atom": 0, "magnetic_order": "antiferromagnetic"}, "notes_on_the_results": {"notes": ["Of the sites that DFT relaxed, the cheapest is O2.", "Relaxing moves the nearest atoms: 2 Mn by 0.09 Å inwards.", "The crystal's gap in r²SCAN+U is 2.74 eV, and the vacancy leaves 2.0 electrons in it, about 0.9 eV above the valence band.", "Taken as a simple anion's, the vacancy frees two electrons. A U can hold them on single atoms, so relaxations were started with them on chosen atoms, and with none chosen. In the lowest, no single atom with a U takes up much of them. Every start ended in that state. Other placements may be lower.", "A learned potential (PET-OMat) gave DFT its first guesses, and found no other low minimum by pushing the atoms around this vacancy. Also relaxed: O1, 0.24 eV higher (its largest move is Mn's 0.38 Å, its shortest new contact is Mn–Mn at 3.29 Å and its highest filled level lies about 1.0 eV above the valence band); O3, 0.51 eV higher (its largest move is Ba's 0.20 Å and its highest filled level lies about 1.5 eV above the valence band); another O3, 0.51 eV higher (its largest move is Ba's 0.19 Å and its highest filled level lies about 1.5 eV above the valence band); O4, 0.90 eV higher; another O4, 0.90 eV higher.", "The remaining notes are on the crystal's structure and ground state.", "The crystal's relaxation began in space group Cc with 24 atoms in the primitive cell, and ended within 0.03 Å of the higher symmetry of space group C2/c."]}, "run_times": {"this_property": ["The learned potential PET-OMat, relaxations of a supercell with a vacancy (71 atoms, 6 defect positions): 83 s on 16 vCPUs (AMD EPYC).", "r²SCAN+U relaxation in a fixed cell, 19 runs (9 k-points, spin-polarised): from 72 s (72 atoms, 5 steps) to 4.3 min (71 atoms, 6 steps) on 16 vCPUs (AMD EPYC), summing to 42 min.", "r²SCAN+U single point, 3 runs (spin-polarised): from 20 s (24 atoms, 27 k-points) to 1.7 min (71 atoms, 18 k-points) on 16 vCPUs (AMD EPYC), summing to 2.5 min.", "Together these used 12 vCPU-hours.", "Its runs, timed or not, include those on the perfect crystal, but not any shared ones behind its element's energy."]}}